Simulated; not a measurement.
{"formula": "KTl4I5", "space_group": "Immm", "property": "phonon spectrum", "method": {"name": "harmonic phonons by finite displacements in r²SCAN+rVV10", "program": "The DFT code for the forces and phonopy 4.13 for the interpolation, with our own scripts for the force constants and sums", "known_error": "In our tests of r²SCAN on insulators without moments, the highest optical frequency at Γ, without any longitudinal shift, was typically 1.3% from the measured one (91 crystals) and the entropy at 298 K 1.2% (62), with nine in ten within about 6 and 4%, but one soft polar mode was 30% too low."}, "notes": ["The force constants are from frozen waves at 5 distinct wavevectors, on a superlattice that is at least 9 Å across.", "The LO–TO splitting is from Born charges and ε∞ found by perturbation theory with r²SCAN.", "The optical frequencies at Γ are without the shift of the longitudinal modes.", "On a superlattice under 10 Å across the displacements may be off by 5% or more, since it has few of the long waves on which they rest.", "The sums over the modes are given whether or not the crystal survives to each temperature, and leave out anharmonicity and thermal expansion.", "An instability between the calculated wavevectors could be missed, as could a weak one to a uniform strain.", "The Debye temperature is that of a Debye spectrum with the same mean frequency, and can lie far from the usual one, which rests on the sound waves.", "The dispersion's lines are in the reciprocal axes of the conventional cell, and run from Γ up to the wave that doubles the primitive cell. A point with * is interpolated, which is least sure for the lowest branches, and can make a real mode imaginary. At ζ = 0 the longitudinal modes have their shift for that direction. On a superlattice under 10 Å across, a low mode with * can be off by half or more, as one was in our test of HfVGe.", "Wavevectors q are in the reciprocal axes of the conventional cell.", "The vibrations are calculated without spin–orbit coupling, which can shift them with such heavy atoms.", "The remaining notes are on the crystal's structure and ground state.", "Without spin–orbit coupling, the gap in r²SCAN+rVV10 of a halide of Tl or Pb is typically about 10% too narrow.", "With spin–orbit coupling a gap in r²SCAN+rVV10 is usually too narrow, so it needn't be nearer the real one than the gap without."], "values": {"has_imaginary_modes": false, "highest_frequency_cm-1": 129, "optical_frequencies_at_gamma_cm-1": [15, 15, 21, 25, 29, 32, 32, 35, 36, 45, 48, 55, 55, 56, 57, 57, 58, 58, 60, 62, 63, 65, 78, 79, 111, 119, 120], "highest_longitudinal_frequency_at_gamma_cm-1": 129, "frequencies_at_zone_boundary_cm-1": {"q = (0, 0, 1)": [8, 8, 15, 15, 19, 19, 22, 25, 26, 30, 32, 36, 46, 52, 55, 56, 57, 57, 58, 58, 59, 62, 62, 68, 69, 77, 89, 111, 119, 128], "q = (1/2, 0, 1/2)": [14, 14, 15, 16, 17, 24, 27, 27, 31, 33, 36, 38, 48, 50, 56, 56, 57, 58, 58, 59, 59, 60, 61, 64, 64, 71, 72, 113, 119, 122], "q = (0, 1/2, 1/2)": [16, 18, 18, 20, 32, 35, 35, 40, 42, 46, 46, 49, 52, 57, 59, 60, 62, 62, 63, 64, 64, 65, 72, 73, 75, 75, 78, 111, 116, 120], "q = (1/2, 1/2, 0)": [23, 24, 27, 27, 35, 35, 36, 40, 41, 45, 48, 49, 52, 56, 58, 60, 62, 63, 63, 64, 65, 65, 66, 68, 70, 71, 74, 111, 113, 122]}, "dispersion_cm-1": {"(ζ, 0, 0)": {"ζ = 0": [0, 0, 0, 15, 15, 21, 25, 29, 32, 33, 35, 36, 46, 48, 55, 55, 56, 57, 58, 58, 60, 62, 63, 65, 78, 79, 82, 119, 120, 120], "ζ = 1/2*": [14, 14, 16, 17, 19, 20, 27, 29, 29, 34, 35, 41, 48, 49, 56, 56, 56, 57, 58, 58, 60, 61, 61, 63, 66, 68, 73, 113, 119, 122], "ζ = 1": [8, 8, 15, 15, 19, 19, 22, 25, 26, 30, 32, 36, 46, 52, 55, 56, 57, 57, 58, 58, 59, 62, 62, 68, 69, 77, 89, 111, 119, 128]}, "(0, ζ, 0)": {"ζ = 0": [0, 0, 0, 15, 15, 21, 25, 29, 32, 33, 35, 36, 45, 48, 55, 55, 57, 57, 57, 58, 60, 62, 63, 65, 78, 79, 87, 111, 120, 125], "ζ = 1/2*": [12, 12, 24, 28, 28, 31, 36, 40, 41, 46, 47, 47, 54, 58, 59, 61, 61, 62, 63, 63, 64, 65, 72, 72, 75, 77, 77, 111, 116, 120], "ζ = 1": [8, 8, 15, 15, 19, 19, 22, 25, 26, 30, 32, 36, 46, 52, 55, 56, 57, 57, 58, 58, 59, 62, 62, 68, 69, 77, 89, 111, 119, 128]}, "(0, 0, ζ)": {"ζ = 0": [0, 0, 0, 15, 15, 21, 25, 29, 32, 33, 35, 36, 45, 48, 55, 56, 57, 57, 57, 58, 58, 62, 63, 65, 75, 79, 87, 111, 119, 129], "ζ = 1/2*": [4, 12, 12, 14, 17, 19, 20, 22, 31, 33, 34, 40, 45, 47, 55, 56, 56, 57, 58, 59, 59, 61, 63, 66, 73, 78, 88, 111, 119, 128], "ζ = 1": [8, 8, 15, 15, 19, 19, 22, 25, 26, 30, 32, 36, 46, 52, 55, 56, 57, 57, 58, 58, 59, 62, 62, 68, 69, 77, 89, 111, 119, 128]}}, "density_of_states": {"bin_width_cm-1": 10, "percent_of_modes": [0, 5, 13, 14, 10, 19, 21, 6, 1, 0, 0, 8, 2]}, "mean_frequency_cm-1": 55, "mean_frequency_by_element_cm-1": {"K": 107, "Tl": 41, "I": 56}, "debye_temperature_of_the_mean_frequency_K": 106, "widest_gap_cm-1": 22, "branch_groups": [{"branches": 27, "range_cm-1": [0, 89], "kinetic_energy_percent": {"I": 54, "Tl": 44}}, {"branches": 3, "range_cm-1": [111, 129], "kinetic_energy_percent": {"K": 86, "I": 13}}], "zero_point_energy_meV_per_atom": 10.2, "vibrational_free_energy_meV_per_atom": {"50 K": 6, "100 K": -8, "200 K": -54, "298 K": -111, "600 K": -333, "1000 K": -687}, "vibrational_entropy_J_per_K_mol_atoms": {"50 K": 19.3, "100 K": 34.5, "200 K": 51.3, "298 K": 61.1, "600 K": 78.5, "1000 K": 91.2}, "isochoric_heat_capacity_J_per_K_mol_atoms": {"50 K": 20.0, "100 K": 23.4, "200 K": 24.5, "298 K": 24.8, "600 K": 24.9, "1000 K": 24.9}, "isochoric_specific_heat_at_298_K_J_per_g_K": 0.166, "mean_on_site_force_constant_N_per_m": {"K": 28, "Tl": 23, "I": 26}, "rms_displacement_along_one_axis_at_298_K_Å": {"K": 0.187, "Tl": 0.195, "I": 0.186}, "rms_displacement_along_one_axis_at_0_K_Å": {"K": 0.069, "Tl": 0.049, "I": 0.053}, "rms_displacement_by_axis_at_298_K_Å": {"K": {"a": 0.179, "b": 0.193, "c": 0.189}, "Tl": {"a": 0.191, "b": 0.2, "c": 0.192}, "I": {"a": 0.178, "b": 0.196, "c": 0.183}}}, "structure": {"cell": {"a": 4.919, "b": 6.96, "c": 24.675}, "sites": [["K", "2a", 0, 0, 0], ["Tl", "4i", 0, 0, 0.2003], ["Tl", "4i", 0, 0, 0.3997], ["I", "2d", 0.5, 0, 0.5], ["I", "4j", 0.5, 0, 0.0997], ["I", "4j", 0.5, 0, 0.2999]], "relaxed_in": "r²SCAN+rVV10", "starting_structure": "a calculated one from the Alexandria database"}, "ground_state": {"method": "r²SCAN+rVV10", "program": "dft", "energy_above_hull_meV_per_atom": 17, "magnetic_order": "none"}, "notes_on_the_results": {"notes": ["The zone's boundary is listed only where a wave doubles the cell. The softest mode there has 62% of its kinetic energy on Tl and 38% on I, and moves the atoms mostly along b."]}, "run_times": {"this_property": ["r²SCAN+rVV10 single point (10 atoms, 72 k-points): 28 s on 4 vCPUs (Intel Xeon).", "r²SCAN+rVV10 single point, 48 runs: from 10 s (10 atoms, 72 k-points) to 62 s (20 atoms, 36 k-points) on 16 vCPUs, summing to 25 min.", "r²SCAN DFPT permittivity and Born charges with their ground state (10 atoms, 40 k-points, 360-point k-mesh for the density and further k-points of its own for the field's response): 2.6 min on 16 vCPUs (Intel Xeon).", "phonopy, phonon spectrum and thermal properties from given force constants (10 atoms): 2 s on 4 vCPUs (Intel Xeon).", "phonopy, phonon density of states from given force constants (10 atoms): 2 s on 4 vCPUs (Intel Xeon).", "phonopy, phonon dispersion from given force constants (10 atoms): 1 s on 4 vCPUs (Intel Xeon).", "Together these used 7.3 vCPU-hours."]}}